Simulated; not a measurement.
{"formula": "SnO", "space_group": "Pmn2_1", "property": "phonon spectrum", "method": {"name": "harmonic phonons by finite displacements in r²SCAN+rVV10", "program": "The DFT code for the forces and phonopy 4.13 for the interpolation, with our own scripts for the force constants and sums", "known_error": "In our tests of r²SCAN on insulators without moments, the highest optical frequency at Γ, without any longitudinal shift, was typically 1.3% from the measured one (91 crystals) and the entropy at 298 K 1.2% (62), with nine in ten within about 6 and 4%, but one soft polar mode was 30% too low."}, "notes": ["The force constants are from frozen waves at 10 distinct wavevectors, on a superlattice that is at least 10 Å across.", "The LO–TO splitting is from Born charges and ε∞ found by perturbation theory with r²SCAN.", "The optical frequencies at Γ are without the shift of the longitudinal modes.", "The sums over the modes are given whether or not the crystal survives to each temperature, and leave out anharmonicity and thermal expansion.", "An instability between the calculated wavevectors could be missed, as could a weak one to a uniform strain.", "The Debye temperature is that of a Debye spectrum with the same mean frequency, and can lie far from the usual one, which rests on the sound waves.", "The dispersion's lines are in the reciprocal axes of the conventional cell, and run from Γ up to the wave that doubles the primitive cell. A point with * is interpolated, which is least sure for the lowest branches, and can make a real mode imaginary. At ζ = 0 the longitudinal modes have their shift for that direction.", "Wavevectors q are in the reciprocal axes of the conventional cell.", "The values leave out spin–orbit coupling.", "The remaining notes are on the crystal's structure and ground state.", "A real form can lie above another if it is made at high pressure or temperature. DFT can also misrank two forms, as r²SCAN puts rutile above anatase, and hcp Co above bcc.", "The gap in r²SCAN+rVV10 is typically 20 to 30% too narrow, by our tests."], "caution": "Some of these results are doubtful; see the notes after them.", "values": {"has_imaginary_modes": false, "highest_frequency_cm-1": 629, "optical_frequencies_at_gamma_cm-1": [103, 139, 164, 242, 338, 353, 431, 497, 527], "highest_longitudinal_frequency_at_gamma_cm-1": 629, "frequencies_at_zone_boundary_cm-1": {"q = (0, 1/2, 0)": [20, 33, 45, 100, 134, 165, 241, 353, 358, 429, 499, 629], "q = (0, 1/2, 1/2)": [45, 45, 74, 74, 159, 159, 276, 276, 401, 401, 550, 550], "q = (0, 0, 1/2)": [51, 51, 74, 74, 155, 155, 278, 278, 401, 401, 560, 560], "q = (1/2, 1/2, 0)": [72, 72, 115, 115, 184, 184, 285, 285, 419, 419, 519, 519], "q = (1/2, 0, 0)": [73, 73, 115, 115, 183, 183, 285, 285, 419, 419, 524, 524], "q = (1/2, 0, 1/2)": [83, 83, 103, 103, 178, 178, 269, 269, 415, 415, 496, 496], "q = (1/2, 1/2, 1/2)": [88, 88, 107, 107, 174, 174, 277, 277, 420, 420, 505, 505]}, "dispersion_cm-1": {"(ζ, 0, 0)": {"ζ = 0": [0, 0, 0, 103, 139, 164, 242, 338, 431, 482, 497, 527], "ζ = 1/8*": [17, 26, 45, 117, 139, 164, 245, 332, 437, 461, 505, 523], "ζ = 1/4*": [45, 48, 87, 119, 160, 164, 255, 318, 432, 442, 512, 520], "ζ = 3/8*": [63, 68, 111, 117, 167, 183, 270, 301, 415, 433, 519, 523], "ζ = 1/2": [73, 73, 115, 115, 183, 183, 285, 285, 419, 419, 524, 524]}, "(0, ζ, 0)": {"ζ = 0": [0, 0, 0, 103, 139, 164, 242, 353, 358, 431, 497, 629], "ζ = 1/8*": [8, 11, 18, 103, 138, 164, 242, 353, 358, 430, 497, 629], "ζ = 1/4*": [14, 23, 32, 102, 137, 164, 242, 353, 358, 430, 498, 629], "ζ = 3/8*": [19, 30, 42, 101, 135, 165, 241, 353, 358, 429, 499, 629], "ζ = 1/2": [20, 33, 45, 100, 134, 165, 241, 353, 358, 429, 499, 629]}, "(0, 0, ζ)": {"ζ = 0": [0, 0, 0, 103, 139, 187, 252, 338, 353, 431, 527, 593], "ζ = 1/8*": [10, 12, 24, 101, 141, 182, 254, 332, 358, 429, 530, 590], "ζ = 1/4*": [26, 32, 42, 96, 145, 170, 259, 316, 370, 423, 538, 583], "ζ = 3/8*": [40, 52, 55, 87, 151, 160, 266, 295, 385, 414, 548, 573], "ζ = 1/2": [51, 51, 74, 74, 155, 155, 278, 278, 401, 401, 560, 560]}}, "density_of_states": {"bin_width_cm-1": 40, "percent_of_modes": [3, 14, 14, 8, 10, 0, 9, 6, 2, 2, 14, 1, 9, 6, 1, 0]}, "mean_frequency_cm-1": 258, "mean_frequency_by_element_cm-1": {"Sn": 133, "O": 383}, "debye_temperature_of_the_mean_frequency_K": 494, "widest_gap_cm-1": 54, "branch_groups": [{"branches": 4, "range_cm-1": [0, 125], "kinetic_energy_percent": {"Sn": 90}}, {"branches": 2, "range_cm-1": [133, 187], "kinetic_energy_percent": {"Sn": 83, "O": 17}}, {"branches": 4, "range_cm-1": [241, 482], "kinetic_energy_percent": {"O": 85, "Sn": 15}}, {"branches": 2, "range_cm-1": [496, 629], "kinetic_energy_percent": {"O": 94}}], "zero_point_energy_meV_per_atom": 47.9, "vibrational_free_energy_meV_per_atom": {"50 K": 47, "100 K": 43, "200 K": 27, "298 K": 1, "600 K": -116, "1000 K": -329}, "vibrational_entropy_J_per_K_mol_atoms": {"50 K": 4.2, "100 K": 10.5, "200 K": 20.9, "298 K": 28.8, "600 K": 44.7, "1000 K": 57.1}, "isochoric_heat_capacity_J_per_K_mol_atoms": {"50 K": 6.4, "100 K": 11.8, "200 K": 18.2, "298 K": 21.2, "600 K": 23.9, "1000 K": 24.5}, "isochoric_specific_heat_at_298_K_J_per_g_K": 0.315, "mean_on_site_force_constant_N_per_m": {"Sn": 184, "O": 155}, "rms_displacement_along_one_axis_at_298_K_Å": {"Sn": 0.117, "O": 0.124}, "rms_displacement_along_one_axis_at_0_K_Å": {"Sn": 0.041, "O": 0.062}, "rms_displacement_by_axis_at_298_K_Å": {"Sn": {"a": 0.1, "b": 0.117, "c": 0.131}, "O": {"a": 0.105, "b": 0.133, "c": 0.132}}}, "measured": ["Measured on SnO (amorphous): Debye temperature 181 K (from Mössbauer recoil-free fraction, Mössbauer spectroscopy).", "Measured on SnO (P4/nmm): Debye temperature 204 K (crystalline, from Sn-119 recoil-free fraction, Mossbauer f-factor).", "Measured on SnO (P4/nmm): heat capacity 44 J/(mol K) (298 K).", "Measured on SnO (P4/nmm): heat capacity 10.6 cal/(mol K), or 22.2 J/(K·mol of atoms) (298 K).", "Measured on SnO (P4/nmm): heat capacity 44.31 J/(mol K), or 22.16 J/(K·mol of atoms) (298 K).", "Measured on SnO (P4/nmm): standard entropy 13.5 cal/(mol K) (single crystal, 298 K).", "Measured on SnO (tetragonal, P4/nmm): standard entropy 56.5 J/(mol K) (298.15 K).", "Measured on SnO (romarchite, P4/nmm): standard entropy 56.5 J/(mol K), or 28.2 J/(K·mol of atoms)."], "structure": {"cell": {"a": 3.303, "b": 5.757, "c": 4.001}, "sites": [["Sn", "2a", 0, 0.2295, 0], ["O", "2a", 0, 0.8936, 0.2156]], "relaxed_in": "r²SCAN+rVV10", "starting_structure": "a calculated one from the Materials Project"}, "ground_state": {"method": "r²SCAN+rVV10", "program": "dft", "energy_above_hull_meV_per_atom": 130, "magnetic_order": "none"}, "notes_on_the_results": {"notes": ["The zone's boundary is listed only where a wave doubles the cell. The softest mode there has 88% of its kinetic energy on Sn and 12% on O, and moves the atoms mostly along a.", "The displacements are rough, since they rest on long waves that slide layers, chains or molecules past one another.", "The remaining notes are on the crystal's structure and ground state.", "Another structure of this formula, a measured one (COD 1100021) in space group P4/nmm, lies 91 meV per atom below the crystal."]}, "run_times": {"this_property": ["r²SCAN+rVV10 single point, 9 runs (4 atoms, 384 k-points): 7 to 12 s each on 4 vCPUs (AMD EPYC), summing to 77 s.", "r²SCAN+rVV10 single point, 36 runs: from 7 s (8 atoms, 192 k-points) to 20 s (16 atoms, 96 k-points) on 16 vCPUs (AMD EPYC), summing to 6.5 min.", "r²SCAN DFPT permittivity and Born charges with their ground state (4 atoms, 180 k-points, further k-points of its own for the field's response): 14 s on 4 vCPUs (AMD EPYC).", "phonopy, phonon spectrum and thermal properties from given force constants (4 atoms): 2 s on 4 vCPUs (AMD EPYC).", "phonopy, phonon density of states from given force constants (4 atoms): 2 s on 4 vCPUs (AMD EPYC).", "phonopy, phonon dispersion from given force constants (4 atoms): 2 s on 4 vCPUs (AMD EPYC).", "Together these used 1.8 vCPU-hours."]}}